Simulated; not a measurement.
{"formula": "Fr2RbGaF6", "space_group": "Fm-3m", "property": "spin–orbit splittings at the band edges", "method": {"name": "r²SCAN with spin–orbit coupling", "program": "dft", "known_error": "In our tests on 11 semiconductors with no atom heavier than tellurium, r²SCAN's split-off energies were typically 5% under the measured ones (in Carrier and Wei, arXiv:cond-mat/0403409), while its gaps are usually too narrow, and its spin splittings have had only one test against measurement (Sakano et al., arXiv:1205.3005)."}, "notes": ["The bands, and so the gap, were made self-consistent with spin–orbit coupling, with no atom moved.", "The crystal has an inversion, which with time reversal keeps every level twofold, so no band's spins are split.", "Coordinates of k are in the reciprocal axes of the conventional cell.", "The remaining notes are on the crystal's structure and ground state.", "Nearly all the compounds of Fr from which the hull is built are copies of like elements' compounds, so a missing competing phase is likelier than usual.", "The gap of a halide in r²SCAN is typically 25 to 35% too narrow, by our tests."], "values": {"r²SCAN_gap_without_the_coupling_eV": 6.81, "r²SCAN_gap_with_the_coupling_eV": 6.74, "valence_top_at": "near k = (0.29, 0.29, 0.29)", "conduction_bottom_at": "Γ", "valence_spin_splitting_meV": 0, "valence_spin_splitting_coefficient_α_eV_Å": 0, "conduction_spin_splitting_meV": 0, "conduction_spin_splitting_coefficient_α_eV_Å": 0}, "structure": {"cell": {"a": 9.241}, "sites": [["Fr", "8c", 0.25, 0.25, 0.25], ["Rb", "4a", 0, 0, 0], ["Ga", "4b", 0.5, 0.5, 0.5], ["F", "24e", 0.2937, 0, 0]], "relaxed_in": "r²SCAN", "starting_structure": "a guess, made by putting other elements into another crystal's structure, with its cell estimated from like compounds, by learned potentials and a fit to DFT's volumes"}, "ground_state": {"method": "r²SCAN", "program": "dft", "energy_above_hull_meV_per_atom": 0, "magnetic_order": "none"}, "notes_on_the_results": {"notes": ["Without the coupling, neither edge is a threefold level that lies clear of the other bands, so no split-off energy is given."]}, "run_times": {"this_property": ["r²SCAN+SOC single point with band energies (10 atoms, 4×4×4 k-mesh, with a search for the band edges over many further k-points): 27 s on 16 vCPUs (AMD EPYC)."]}}